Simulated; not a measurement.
{"formula": "Sr2Pd6As", "space_group": "C2/m", "property": "relaxed structure and formation energy", "method": {"name": "r²SCAN", "program": "dft", "known_error": "On alloys and other crystals with few anions or none in our tests, it missed measured formation enthalpies by 0.05 eV per atom and volumes by 1.5% on average. Its competing phases and elements may have used any of our builds. Put on one zero, their energies agreed within 0.13 meV per atom in nine of ten, but about one magnetic run in fifty ended in another state."}, "notes": ["A learned potential took the relaxation's first steps, and DFT finished it. No distortion of lower symmetry was looked for, except any that an order of spins or orbitals brings, so the crystal may be unstable against one.", "The hull is built from a list of measured and predicted phases of these elements, in the same method. Most of those were relaxed by a learned potential and then loosely by DFT, which in a few left the potential's cell as it was.", "In our tests the cohesive energies of 22 transition metals missed by 0.4 eV per atom on average, and a compound carries its elements' errors in proportion.", "The states at the Fermi level are averaged over about 0.1 eV.", "A label such as Pd1 counts that element's sites, in the structure's order.", "The formation energy is relative to fcc Sr (ferromagnetic in r²SCAN, unlike the real metal; the moments lower that metal by about 8 meV per Sr atom), fcc Pd (ferromagnetic in r²SCAN, unlike the real metal; the moments lower that metal by about 10 meV per Pd atom) and black As (not its usual form).", "Our list of phases has no other structure of this formula, so none was compared."], "values": {"formation_energy_eV_per_atom": -0.605, "energy_above_hull_meV_per_atom": 58, "cohesive_energy_eV_per_atom": 4.06, "band_gap_eV": 0.0, "states_at_fermi_level_per_eV_per_atom": 0.51, "unenhanced_sommerfeld_coefficient_mJ_per_K2_per_mol_of_atoms": 1.2, "density_g_per_cm3": 8.58, "volume_Å3_per_atom": 19.1, "magnetic_order": "none", "dimensions_of_bonding": 3, "is_polar": false, "nearest_neighbours_Å": {"Pd–As": 2.49, "Sr–Pd": 3.0}, "neighbours": {"Sr": "11 Pd at 3.00 to 3.48 Å and 3 As (2 at 3.47 and 1 at 3.54 Å)", "Pd1": "1 As at 2.49 Å, 7 Pd (2 at 2.80, 3 at 2.84 and 2 at 2.98 Å) and 3 Sr (2 at 3.00 and 1 at 3.31 Å)", "Pd2": "1 As at 2.53 Å, 6 Pd at 2.73 to 2.98 Å and 4 Sr at 3.00 to 3.48 Å", "As": "6 Pd (2 at 2.49 and 4 at 2.53 Å) and 6 Sr (4 at 3.47 and 2 at 3.54 Å)"}, "shortest_distances_of_other_pairs_Å": {"Sr–Sr": 3.88}, "lowest_mixture_of_other_formulas": [{"formula": "SrPd3As", "space_group": "I4_1md", "share_of_atoms": 0.556, "formation_energy_eV_per_atom": -0.761, "structure_is_by_analogy": true}, {"formula": "SrPd3", "space_group": "R-3m", "share_of_atoms": 0.444, "formation_energy_eV_per_atom": -0.54, "structure_is_from": "Alexandria"}], "energy_above_that_mixture_meV_per_atom": 58}, "structure": {"cell": {"a": 10.106, "b": 5.761, "c": 6.129, "beta": 105.48}, "sites": [["Sr", "4i", 0.3637, 0, 0.1706], ["Pd", "4i", 0.1165, 0, 0.69], ["Pd", "8j", 0.1408, 0.254, 0.3125], ["As", "2a", 0, 0, 0]], "relaxed_in": "r²SCAN", "before_relaxation": {"source": "a calculated one from the Alexandria database", "space_group": "C2/m", "cell": {"a": 10.206, "b": 5.837, "c": 6.168, "beta": 105.55}, "sites": [["Sr", "4i", 0.3633, 0, 0.1707], ["Pd", "4i", 0.117, 0, 0.6914], ["Pd", "8j", 0.1401, 0.254, 0.3122], ["As", "2a", 0, 0, 0]]}}, "notes_on_the_results": {"notes": ["Through its 3 As, Sr shares edges with 3 Sr, and corners with 9 Sr (Sr–As–Sr 112 to 180°). That count leaves out Pd.", "The relaxed crystal is itself among the listed phases, one from Alexandria.", "No lower state came from starting with parallel spins."]}, "run_times": {"relaxation_and_ground_state": ["The learned potential PET-MAD, first guess at the structure, which DFT may not use (9 atoms): 15 s on 4 vCPUs (AMD EPYC).", "r²SCAN single point, 4 runs (9 atoms): from 5 s (180 k-points, light settings) to 32 s (540 k-points) on 4 vCPUs, summing to 79 s.", "r²SCAN single point (9 atoms, 180 k-points, spin-polarised, light settings): 3 s on one H100 GPU.", "r²SCAN relaxation (9 atoms, 245 k-points, 5 steps): 26 s on 4 vCPUs (Intel Xeon 6975P-C).", "r²SCAN single point with band energies (9 atoms, 288 k-points, bands at 375 k-points): 58 s on 4 vCPUs (Intel Xeon 6975P-C).", "Together these used 12 vCPU-minutes and 3 s of an H100."]}}